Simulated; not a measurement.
{"formula": "C3H9ClN2O2", "space_group": "P2_1", "property": "band gap under pressure", "method": {"name": "r²SCAN+rVV10, from cells of slightly less and more volume with the shape and atoms relaxed, at 0 K", "program": "dft", "known_error": "In our tests of r²SCAN on nine mostly stiff crystals without moments, the gap's dE/d ln V was on average 1.0 eV from the measured one and its dE/dP 7 meV per GPa, though a soft crystal's error per GPa can be many times that."}, "notes": ["Its molecules, chains or layers are only weakly bound to one another, so the modulus, and any slope per GPa, is rough.", "The remaining notes are on the crystal's structure and ground state.", "In a crystal of molecules, the gap in r²SCAN+rVV10 was typically 35 to 45% narrower than by G₀W₀ in our tests."], "caution": "Some of these results are doubtful; see the notes after them.", "values": {"gap_slope_with_pressure_meV_per_GPa": null, "gap_slope_with_log_volume_eV": null, "least_direct_gap_slope_with_log_volume_eV": 0.28, "hydrostatic_bulk_modulus_GPa": 18.3}, "structure": {"cell": {"a": 7.686, "b": 4.993, "c": 8.05, "beta": 96.24}, "sites": [["C", "2a", 0.0322, 0, 0.3069], ["C", "2a", 0.1187, 0.3043, 0.7297], ["C", "2a", 0.1795, 0.2782, 0.9147], ["H", "2a", 0.0773, 0.1065, 0.6832], ["H", "2a", 0.0674, 0.2119, 0.9777], ["H", "2a", 0.1972, 0.7391, 0.2055], ["H", "2a", 0.2201, 0.4044, 0.5113], ["H", "2a", 0.3401, 0.4901, 0.0651], ["H", "2a", 0.2899, 0.0419, 0.279], ["H", "2a", 0.2803, 0.1226, 0.9315], ["H", "2a", 0.3629, 0.2489, 0.6491], ["H", "2a", 0.3163, 0.5747, 0.6762], ["O", "2a", 0.0104, 0.22, 0.3722], ["O", "2a", 0.2447, 0.5285, 0.9773], ["N", "2a", 0.1855, 0.9153, 0.2652], ["N", "2a", 0.2641, 0.3918, 0.6361], ["Cl", "2a", 0.5168, 0.8972, 0.7035]], "relaxed_in": "r²SCAN+rVV10", "starting_structure": "a measured one from the Crystallography Open Database"}, "ground_state": {"method": "r²SCAN+rVV10", "program": "dft", "energy_above_hull_meV_per_atom": 132, "band_gap_eV": 5.5, "magnetic_order": "none"}, "notes_on_the_results": {"notes": ["With 2% less and more volume (steps of 0.02 in ln V), and the shape and atoms relaxed, the pressure changes by +0.38 and −0.35 GPa, which is a bulk modulus of 18.3 GPa. Each 1% of volume changes a by 0.25%, b by 0.10% and c by 0.72%, and the angles too.", "The r²SCAN+rVV10 gap changes by −23 meV when squeezed and by +7 meV when stretched. Those make no single slope, as the top of the valence bands moves to another k-point when squeezed. The squeezed side alone gives a dE/d ln V of 1.17 eV and the stretched side 0.34, and neither counts as a result.", "The least direct gap changes by −6 meV when squeezed and by +5 meV when stretched, so its dE/d ln V is 0.28 eV and its dE/dP is −15.2 meV per GPa.", "A slope of under 1 eV in the volume is within the method's error, so even its sign is unsure.", "The remaining notes are on the crystal's structure and ground state.", "The crystal's relaxation moved far from the starting structure."]}, "run_times": {"this_property": ["r²SCAN+rVV10 relaxation in a fixed cell, 9 runs (34 atoms, 120 k-points): from 12 s (1 step) to 79 s (7 steps) on 16 vCPUs (Intel Xeon), summing to 7.9 min.", "r²SCAN+rVV10 single point with band energies, 3 runs (34 atoms, 32 k-points): from 10 s to 17 s (both of those: bands at 61 k-points) on 16 vCPUs (Intel Xeon), summing to 41 s.", "Together these used 2.3 vCPU-hours."]}}